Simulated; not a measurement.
{"formula": "Fe2Ta2O7", "space_group": "C2/m", "property": "altermagnetism and spin splitting", "method": {"name": "r²SCAN+U (U = 2.5 eV on Fe)", "program": "dft", "known_error": "Its classing of a given order agreed with a second analysis for all 137 antiferromagnets in our tests, so it is as sure as the calculated order and structure."}, "notes": ["In the calculated order, spins are opposed in all of the Fe–Fe pairs at 3.43 Å and in none at 3.46 Å. The real crystal's pattern can be another.", "The values leave out spin–orbit coupling.", "The remaining notes are on the crystal's structure and ground state.", "In our tests on oxides, the gap in r²SCAN with a U missed measured ones by 0.5 eV on average, and was about as often too wide as too narrow.", "r²SCAN+U can choose the wrong magnetic order, or give one to a crystal that really has none."], "caution": "The crystal's structure or ground state is in some doubt; see the notes after the results.", "values": {"is_altermagnet": false, "largest_spin_moment_within_a_sphere_μB": 3.46}, "structure": {"cell": {"a": 6.547, "b": 8.994, "c": 5.28, "beta": 99.46}, "sites": [["Fe", "4g", 0, 0.3075, 0], ["Ta", "4i", 0.2593, 0, 0.3881], ["O", "2c", 0, 0, 0.5], ["O", "4i", 0.4333, 0, 0.7202], ["O", "8j", 0.2309, 0.1725, 0.1962]], "relaxed_in": "r²SCAN+U (U = 2.5 eV on Fe)", "starting_structure": "a calculated one from the Alexandria database"}, "ground_state": {"method": "r²SCAN+U", "program": "dft", "energy_above_hull_meV_per_atom": 84, "magnetic_order": "antiferromagnetic"}, "notes_on_the_results": {"notes": ["It isn't an altermagnet, since a translation takes one spin's atoms to the other's, which makes the two spins' bands the same at every k-point. None of the orders that were searched is one.", "The remaining notes are on the crystal's structure and ground state.", "The lowest calculated mixture of competing phases rests on the fitted energy of Fe, with which that metal's compounds are usually off by 0.1 eV for each of its atoms, and seldom by over 0.3. Alloys and other metal-rich compounds of Fe are left out in r²SCAN+U, and one of them might lower the mixture."]}}